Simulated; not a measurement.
{"formula": "Sr4Bi2S", "space_group": "I4/mmm", "property": "refractive index and optical absorption", "method": {"name": "r²SCAN+rVV10 by independent particles, moved to HSE06's gap, without excitons, local fields, phonons or spin–orbit coupling", "program": "dft", "known_error": "In our test on PbTe, whose gap spin–orbit coupling nearly closes, this method falsely made it a solar cell of 28% efficiency."}, "notes": ["If p, d or f levels of Bi form a band edge, spin–orbit coupling mixes them, which can shrink the spread between polarisations.", "The onsets share the error of HSE06's gap. In our tests on 56 compounds of Tl, Pb or Bi, HSE06 without spin–orbit coupling missed the measured gap by 0.5 eV on average, and was usually too wide.", "The remaining notes are on the crystal's structure and ground state.", "The ground state's two gaps alone don't show whether spin–orbit coupling has inverted the bands.", "Without spin–orbit coupling, the gap in r²SCAN+rVV10 of a compound of Pb, Bi or Po can be far wider than the real one, as it is in PbTe and Bi₂Te₃.", "With spin–orbit coupling a gap in r²SCAN+rVV10 is usually too narrow, unless the bands are inverted, so it needn't be nearer the real one than the gap without."], "caution": "Some of these results are doubtful; see the notes after them.", "values": {"refractive_index_at_long_wavelengths": 3.05, "electronic_permittivity": 9.27, "refractive_index_at_589_nm": 3.57, "refractive_index_at_589_nm_by_polarisation": {"across c": 3.56, "along c": 3.62}, "birefringence_at_long_wavelengths": 0.169, "birefringence_at_589_nm": 0.059, "abbe_number": null, "onset_of_direct_absorption_at_1_per_μm_eV": 1.13, "onset_above_band_gap_eV": 0.25, "onset_of_direct_absorption_at_10_per_μm_eV": 1.64, "direct_absorption_at_589_nm_per_μm": 21, "efficiency_of_an_ideal_solar_cell_0.5_μm_thick_by_direct_absorption_percent": 24.5}, "structure": {"cell": {"a": 5.476, "c": 17.468}, "sites": [["Sr", "4c", 0, 0.5, 0], ["Sr", "4e", 0, 0, 0.1757], ["Bi", "4e", 0, 0, 0.3661], ["S", "2a", 0, 0, 0]], "relaxed_in": "r²SCAN+rVV10", "starting_structure": "a calculated one from the Open Quantum Materials Database"}, "ground_state": {"method": "r²SCAN+rVV10", "program": "dft", "energy_above_hull_meV_per_atom": 77, "magnetic_order": "none"}, "notes_on_the_results": {"notes": ["Spin–orbit coupling takes much of HSE06's gap, so this spectrum, which lacks it, may be far from the real one.", "Every transition is moved up by 0.02 eV, which makes the least direct gap 0.88 eV, as in HSE06. That is also its band gap.", "The transition across r²SCAN+rVV10's least direct gap, at Γ, is allowed: its Kane energy 2|p|²/m is 2.22 eV, as a mean over polarisations (0.00 across c and 6.7 along c).", "Some polarisation reaches 1 per μm at 0.95 eV, and at 1.16 eV all of them do, a spread of 0.21 eV. By axis, it is first reached at 1.16 eV across c and 0.95 eV along c.", "Up to 8 eV, the mean ε₂, smoothed by 0.1 eV, has peaks of 13 at 2.8 eV and 12 at 3.8 eV.", "Light of 589 nm lies above the direct gap, so the index there is the real part of a complex one, which we haven't tested and which can change fast with the wavelength. The mean index doesn't rise from 656 nm to 486, where it is 3.56 and 3.46, so it has no Abbe number.", "Sunlight (AM1.5G) offers 52.1 mA/cm² above the band gap of 0.88 eV, of which a film 500 nm thick on a mirror, with no reflection at its front, absorbs 44.9. With only the radiative loss of a perfect absorber with that gap, a film's efficiency would be 24.5%.", "Spin–orbit coupling, which is left out, narrows the least direct gap by 0.47 eV, and may move the onsets by as much. A solar cell's efficiency could be far from this one.", "Spin–orbit coupling may invert these bands, which would make this spectrum's edge false."]}, "run_times": {"this_property": ["HSE06 single point with band energies (7 atoms, 75 k-points, bands at 1 k-point): 15 s on 16 vCPUs (AMD EPYC).", "r²SCAN+rVV10 single point with independent-particle optics (7 atoms, 147 k-points, 103 bands, k·p interpolation between the k-points): 41 s on 4 vCPUs (AMD EPYC).", "r²SCAN+rVV10 single point with independent-particle optics (7 atoms, 147 k-points, 1 k-point for the optics, 33 empty bands): 20 s on 4 vCPUs (AMD EPYC).", "Together these used 8.1 vCPU-minutes."]}}